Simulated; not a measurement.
{"formula": "C16H12Cl4N2O2", "space_group": "C2/c", "property": "relaxed structure and formation energy", "method": {"name": "r²SCAN+rVV10", "program": "dft", "known_error": "On molecular and organic crystals with hydrogen in our tests, none with a Hubbard U, it put 14 formation energies 0.1 eV per atom below their measured enthalpies, and made volumes 5% too small, on average. Its competing phases and elements may have used any of our builds. Put on one zero, their energies agreed within 0.13 meV per atom in nine of ten, but about one magnetic run in fifty ended in another state."}, "notes": ["The hull is built from a list of measured and predicted phases of these elements, in the same method. Most of those were relaxed by a learned potential and then loosely by DFT, which in a few left the potential's cell as it was.", "The formation energy leaves out zero-point energy, which matters with so much hydrogen, and in our tests those of compounds rich in N–H bonds lay 0.06 to 0.19 eV per atom below their measured enthalpies.", "The cohesive energy is relative to free atoms, and not to free molecules.", "An organic compound can lie far above the hull and still keep, since its bonds change only over high barriers.", "The groups are judged by their atoms' distances, and leave out bonds to metals.", "A label such as C1 counts that element's sites, in the structure's order.", "The formation energy is relative to graphite, H₂ molecules, O₂ molecules, N₂ molecules and Cl₂ molecules.", "Our list of phases has no other structure of this formula, so none was compared."], "caution": "Some of these results are doubtful; see the notes after them.", "values": {"formation_energy_eV_per_atom": -0.163, "energy_above_hull_meV_per_atom": 300, "cohesive_energy_eV_per_atom": 4.94, "band_gap_eV": 1.81, "gap_is_direct": false, "least_direct_gap_eV": 1.84, "density_g_per_cm3": 1.73, "volume_Å3_per_atom": 10.82, "magnetic_order": "none", "covalent_groups_of_non_metals_per_formula_unit": {"C16H12Cl4N2O2": 1}, "dimensions_of_bonding": 0, "is_polar": false, "nearest_neighbours_Å": {"H–N": 1.03, "C–H": 1.08, "C–O": 1.26, "C–C": 1.37, "C–Cl": 1.73}, "neighbours": {"C1 and C5": "2 C at 1.37 to 1.44 Å (121 to 123° apart) and 1 Cl at 1.73 to 1.74 Å", "C2 and C3": "1 H at 1.08 Å and 2 C at 1.37 to 1.41 Å (C–C–C 120°)", "C4": "3 C (2 at 1.41 and 1 at 1.45 Å)", "C6": "1 H at 1.09 Å, 1 N at 1.30 Å and 1 C at 1.41 Å (N–C–C 123°)", "C7": "1 O at 1.26 Å and 2 C at 1.44 and 1.45 Å", "C8": "2 H at 1.09 Å (110° apart), 1 N at 1.44 Å and 1 C at 1.54 Å (N–C–C 110°)", "H1, H2, H3, H4 and H6": "1 C at 1.08 to 1.09 Å", "H5": "1 N at 1.03 Å, facing 1 O at 1.76 Å (N–H···O 137°)", "O": "1 C at 1.26 Å", "N": "1 H at 1.03 Å and 2 C at 1.30 and 1.44 Å (C–N–C 124°)", "Cl1 and Cl2": "1 C at 1.73 to 1.74 Å"}, "lowest_mixture_of_other_formulas": [{"formula": "C", "share_of_atoms": 0.431}, {"formula": "NH4Cl", "space_group": "P-43m", "share_of_atoms": 0.278, "formation_energy_eV_per_atom": -0.706, "structure_is_from": "the Materials Project"}, {"formula": "(H3O)Cl", "space_group": "R3m", "share_of_atoms": 0.139, "formation_energy_eV_per_atom": -0.969, "structure_is_from": "the Materials Project"}, {"formula": "NH4(HCl)3Cl", "space_group": "R3c", "share_of_atoms": 0.111, "formation_energy_eV_per_atom": -0.674, "structure_is_by_analogy": true}, {"formula": "CO2", "space_group": "Pa-3", "share_of_atoms": 0.042, "formation_energy_eV_per_atom": -1.384, "structure_is_from": "the Materials Project"}], "energy_above_that_mixture_meV_per_atom": 300}, "structure": {"cell": {"a": 19.154, "b": 10.092, "c": 8.829, "beta": 114.04}, "sites": [["C", "8f", 0.063, 0.2423, 0.1459], ["C", "8f", 0.0753, 0.3751, 0.1745], ["C", "8f", 0.0943, 0.15, 0.2757], ["C", "8f", 0.1219, 0.421, 0.3349], ["C", "8f", 0.1393, 0.1935, 0.4325], ["C", "8f", 0.1388, 0.4424, 0.8546], ["C", "8f", 0.1577, 0.3309, 0.4728], ["C", "8f", 0.2122, 0.7451, 0.5107], ["H", "8f", 0.0523, 0.4458, 0.0738], ["H", "8f", 0.0832, 0.0453, 0.251], ["H", "8f", 0.1122, 0.3756, 0.7504], ["H", "8f", 0.1683, 0.1953, 0.9163], ["H", "8f", 0.2113, 0.4597, 0.0871], ["H", "8f", 0.2209, 0.2195, 0.134], ["O", "8f", 0.2016, 0.3699, 0.6163], ["N", "8f", 0.1872, 0.3911, 0.9931], ["Cl", "8f", 0.0105, 0.1859, 0.9452], ["Cl", "8f", 0.1786, 0.0794, 0.5914]], "relaxed_in": "r²SCAN+rVV10", "before_relaxation": {"source": "a measured one from the Crystallography Open Database", "space_group": "C2/c", "cell": {"a": 20.05, "b": 10.146, "c": 9.058, "beta": 114.95}, "sites": [["C", "8f", 0.0637, 0.2481, 0.1446], ["C", "8f", 0.0793, 0.3784, 0.1728], ["C", "8f", 0.0928, 0.1562, 0.2713], ["C", "8f", 0.1255, 0.4231, 0.3292], ["C", "8f", 0.138, 0.1976, 0.4247], ["C", "8f", 0.1443, 0.4401, 0.8529], ["C", "8f", 0.1579, 0.3326, 0.4612], ["C", "8f", 0.2135, 0.7436, 0.5075], ["H", "8f", 0.0591, 0.4384, 0.0877], ["H", "8f", 0.0814, 0.0672, 0.2511], ["H", "8f", 0.1217, 0.3825, 0.7661], ["H", "8f", 0.1761, 0.2037, 0.9242], ["H", "8f", 0.21, 0.4624, 0.0712], ["H", "8f", 0.2193, 0.2244, 0.113], ["O", "8f", 0.2026, 0.3705, 0.6054], ["N", "8f", 0.1911, 0.3939, 0.9888], ["Cl", "8f", 0.0098, 0.1934, 0.9479], ["Cl", "8f", 0.174, 0.0845, 0.5814]]}}, "measured": ["Measured at 291 K: a = 20.050 Å, b = 10.146 Å, c = 9.058 Å and β = 114.95° (Kia et al., Acta Crystallographica E, 2012; COD 2235637). The relaxed volume is 6.7% smaller. In the measured cell, the relaxed fractional coordinates put every atom but H within 0.12 Å of its measured place, and every H within 0.23 Å. A measured place of H is often rough, above all where it was found with X-rays, which hardly see H and put it too near the atom that it is bonded to."], "notes_on_the_results": {"notes": ["DFT reaches this structure both by itself and after a learned potential has taken the relaxation's first steps. No distortion of lower symmetry was looked for, except any that an order of spins or orbitals brings, so the crystal may be unstable against one.", "Its volume ends 7% smaller than in the measured structure from which it began. The calculation leaves out thermal and zero-point expansion.", "The strongest bonds, judged by their lengths, form separate C₁₆H₁₂O₂N₂Cl₄ groups, and the shortest contact between those is H–H at 2.19 Å. Between atoms other than H it is C–O at 2.91 Å.", "No moments survive from a start with parallel spins.", "The band gap is indirect, from the zone-boundary point k = (1, 0, 0) to Γ. The least direct gap lies at Γ. Here k is in the reciprocal axes of the conventional cell.", "In our tests on crystals of molecules, so narrow a gap in r²SCAN+rVV10 was typically 25 to 40% narrower than HSE06's, which may itself be too narrow."]}, "run_times": {"relaxation_and_ground_state": ["The learned potential PET-MAD, first guess at the structure, which DFT may not use (72 atoms): 31 s on 4 vCPUs (Intel Xeon).", "r²SCAN+rVV10 single point, 2 runs (72 atoms, 16 k-points, spin-polarised): 11 to 33 s each on 16 vCPUs.", "r²SCAN+rVV10 relaxation, 5 runs (72 atoms): from 15 s (8 k-points, 7 steps) to 40 s (60 k-points, 2 steps) on 16 vCPUs, summing to 2.1 min.", "r²SCAN+rVV10 single point with band energies, 2 runs (72 atoms, 16 k-points): 9 s (bands at 10 k-points) and 18 s (bands at 50 k-points) on 16 vCPUs (AMD EPYC).", "Together these used 55 vCPU-minutes."]}}